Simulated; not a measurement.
{"what": "Modifying a surface, as before an etch: added Cl, on bare GaAs(110)", "coverage": "4 Cl atoms in the cell, which is 3.0 per nm², or 2/3 for each (1×1) cell of the unreconstructed face", "series": "The coverage changes, through 2, 4, 6, 8, 12, 16, 18 and 24 in the cell.", "method": "Plane-wave PAW DFT in our DFT code, with a smooth cutoff centred on 570 eV, a Γ-centred 3×3 mesh, a dipole correction, and Gaussian smearing of 0.02 eV, extrapolated to zero. Slabs and gases were relaxed in r²SCAN+rVV10. RPBE, rev-vdW-DF2 and HSE06 are single points on the r²SCAN+rVV10 structures and lattice, and of those only rev-vdW-DF2 has dispersion. The cell keeps the untreated lattice, so a modified layer can be strained. Energies have no zero-point, thermal or spin–orbit terms, and none is a barrier. Each slab's energy had a search for lower electronic states, spin-polarised ones included (a lighter one in HSE06). Each gas is the lowest of a few shapes, in each functional's own lowest spin, which needn't be the measured ground state.", "starting_surface": "Ga₃₀As₃₀, over 135.3 Å². The slab was cut from the bulk crystal, with 5 atomic layers and a bare, relaxed back. The lowest 2 are held.", "search": "Basin hopping with short anneals, on the learned potentials PET-MAD-XS and PET-MAD-S (1.6), which have no spin, tried 4,822 structures, with the added atoms on the surface, in its bonds and beneath it. From the lowest, 200 more were tried on another learned potential. The lowest structures on like materials, at a neighbouring coverage (after a further search) and with other added elements were also tried here, first on a learned potential. The structure shown was missed by this coverage's own search, and made from the lowest with another element in the added one's place. The surface's own atoms could move, but none was added or lost. A structure didn't count if a molecule had come off, if two like added atoms had bonded, if one lay among the held atoms, or if it stood over 6 Å above the starting top. DFT calculated 20 of them and relaxed 7, with PET-MAD-S choosing the optimiser's steps. The lowest in this cell needn't be the real surface's form, nor one that it can reach.", "known_errors": "This kind's check against measurements passed for structures, and missed for energies and levels. In r²SCAN+rVV10, 25 bond lengths of adatoms on metals, Si and Ge were off by a mean 1.3% (0.03 Å), and the commonest site was right in all 30 layers, though for I on Ni(100) the lowest structure was a rebuilt one, and not the measured overlayer. It overbound H, O, Cl and I on metals by a mean 12% of the bond to the free atom (0.41 eV in 14 cases, against a mark of 8%), and by 28% in the four with a halogen. On those 14, rev-vdW-DF2 erred by 12% and RPBE by 5%. They take the lowest calculated coverage, which can be below the measured one. In r²SCAN+rVV10, eight changes of a work function, ionisation energy or electron affinity were off by a mean 38% (0.51 eV, against a mark of 25%), and 11 of 12 measured signs were right. The largest error was 87% (2.6 eV), for O on diamond, where the search found a rebuilt layer that the real surface needn't have. No binding energy was checked on a semiconductor. Against nine measured enthalpies of reactions among main-group gases, the bare electronic energies were off by a mean 2% (0.16 eV) in r²SCAN+rVV10, 8% in RPBE, 5% in rev-vdW-DF2 and 2% in HSE06. Against four of tungsten's fluorides, which also lack spin–orbit coupling, r²SCAN+rVV10 overbound by a mean 7% (0.9 eV). Removal energies haven't been checked against measurements, and aren't etch rates. They can jump by several eV between coverages, with how well the hole heals. Of about 1,600 whose remaining atoms another calculation also reached, a fifth were over 10% lower with the rest in its lowest known form. RPBE's removal energies can be far below the others'. In one test each on Si, TiN and HfO₂, relaxing the slabs in RPBE at its own volume raised them by 1, 5 and 19% (up to 0.65 eV), which closed under a fifth of that difference. A second search, twice as hard and from another seed, ended over 0.05 eV a cell above or below the first in 3 of 78 plain overlayers, and in 33 of 76 rebuilt layers. Those 33 differed by a median 3% of the mean reaction energy (0.04 eV), and four by over 10%. On the same structures and one k-point, VASP differed from our DFT code by a mean 0.7% in both 173 reaction energies (0.01 eV) and 100 removal energies (0.03 eV). Lower structures can still have been missed. A rebuilt layer's shift of levels depends on the structure that its search ended in, which all the methods share. In 76 such layers a second search moved it by a mean 22% (0.24 eV) in r²SCAN+rVV10, and by up to 2 eV, with a change of sign. It moved 78 plain overlayers' shifts by a mean 4%, and seven of those by 0.05 to 0.5 eV.", "lowest_structure_in_r²SCAN+rVV10": "Back bonds broken in the cell: 4. Added atoms that lie beneath a neighbour: 0. Atoms other than H, N, O, S and halogens that lie over 1.2 Å from the starting places that they best match: 1 As (up to 3.0 Å) and 1 Ga (up to 3.5 Å; 1 lifted by over 1.5 Å, and at most 1.7). New bonds among the surface's own atoms: 2 As–As and 1 As–Ga.", "reaction_energies_eV (negative is downhill)": [{"reaction": "1/2 Cl₂(g) → Cl(surface)", "mean_from_the_starting_surface": {"r²SCAN+rVV10": -2.04, "RPBE": -1.56, "rev-vdW-DF2": -1.86, "HSE06": -1.8}, "methods_on_its_sign": "they agree", "mean_from_2_to_4_in_the_cell": {"r²SCAN+rVV10": -2.38, "RPBE": -1.85, "rev-vdW-DF2": -2.16, "HSE06": -2.12}}, {"reaction": "Cl(g) → Cl(surface)", "mean_from_the_starting_surface": {"r²SCAN+rVV10": -3.35, "RPBE": -2.86, "rev-vdW-DF2": -3.27, "HSE06": -3.1}, "methods_on_its_sign": "they agree"}, {"reaction": "HCl(g) → Cl(surface) + 1/2 H₂(g)", "mean_from_the_starting_surface": {"r²SCAN+rVV10": -1.08, "RPBE": -0.66, "rev-vdW-DF2": -1.0, "HSE06": -0.82}, "methods_on_its_sign": "they agree"}], "taking_off_an_atom": {"about": "The energy to take one atom of the surface into the gas, alone or with ligands from within 5 Å. PET-MAD-S ranked up to 12 unlike atoms that have enough within that reach, mostly with only their own and the nearest others, and DFT relaxed what the easiest of those left behind. That had no further search, so each value is an upper bound on its reaction's energy in this cell. A lone atom was taken from a modified site. Bonds and moves are net changes, since a like atom can drop into the hole. Only these products were tried.", "from_this_surface": [{"leaves_as": "GaCl(g)", "its_unpaired_electrons_in_r²SCAN+rVV10": 0, "energy_eV": {"r²SCAN+rVV10": 2.74, "RPBE": 1.35, "rev-vdW-DF2": 2.01, "HSE06": 2.22}, "methods_on_the_sign": "they agree", "bonds_cut": {"As–Ga": 2, "Ga–Cl": 1}, "net_bonds_gained_by_the_rest": {"As–As": 1}, "its_ligands": "It had 1 of its 1 ligand already.", "atoms_tried": 11, "largest_move_of_the_rest_Å": 1.35}, {"leaves_as": "GaCl₃(g)", "its_unpaired_electrons_in_r²SCAN+rVV10": 0, "energy_eV": {"r²SCAN+rVV10": 4.52, "RPBE": 2.8, "rev-vdW-DF2": 3.93, "HSE06": 3.84}, "methods_on_the_sign": "they agree", "bonds_cut": {"As–Ga": 2, "Ga–Cl": 2}, "its_ligands": "It had 2 of its 3 ligands, and took 1 from other atoms.", "atoms_tried": 1, "largest_move_of_the_rest_Å": 0.7}, {"leaves_as": "AsCl₃(g)", "its_unpaired_electrons_in_r²SCAN+rVV10": 0, "energy_eV": {"r²SCAN+rVV10": 4.91, "RPBE": 3.06, "rev-vdW-DF2": 4.05, "HSE06": 4.19}, "methods_on_the_sign": "they agree", "bonds_cut": {"As–As": 2, "As–Ga": 1, "Ga–Cl": 4}, "net_bonds_gained_by_the_rest": {"As–Ga": 1}, "its_ligands": "It had none of its 3 ligands, and took 3 from other atoms.", "atoms_tried": 2, "largest_move_of_the_rest_Å": 3.35}], "from_the_starting_surface": [{"leaves_as": "Ga(g)", "its_unpaired_electrons_in_r²SCAN+rVV10": 1, "energy_eV": {"r²SCAN+rVV10": 5.01, "RPBE": 3.89, "rev-vdW-DF2": 4.36, "HSE06": 4.7}, "methods_on_the_sign": "they agree", "bonds_cut": {"As–Ga": 3}, "net_bonds_gained_by_the_rest": {"As–As": 1}, "atoms_tried": 2, "largest_move_of_the_rest_Å": 1.27}]}, "the_modified_layer": {"about": "All in r²SCAN+rVV10, as means over each group. For the surface's own atoms, two numbers are the values before and after the modification. Bonds are judged by distance. A back bond joins two of the starting surface's atoms, other than H and terminal groups, and counts as broken once it's 25% longer or another atom has gone into it. ICOHP (more negative for a stronger covalent bond, and not a bond energy) and the bond order ICOBI come from our DFT code's own, still provisional projection, and compare only between bonds of the same elements. Bader's charges are left out where their basins are in doubt. Löwdin's depend on the projection, and show only trends.", "added_atoms": [{"atoms": "2 Cl, bonded to 1 Ga", "height_over_those_Å": 1.86, "Bader_charge_e": -0.6, "Löwdin_charge_e": -0.26, "Cl–Ga": {"length_Å": 2.161, "ICOHP_eV": -6.74, "ICOBI": 0.92}}, {"atoms": "2 Cl, bonded to 2 Ga", "height_over_those_Å": 0.98, "Bader_charge_e": -0.61, "Löwdin_charge_e": -0.15, "Cl–Ga": {"length_Å": 2.384, "range_Å": [2.3, 2.5], "ICOHP_eV": -4.11, "ICOBI": 0.56}}], "lowest_and_highest_added_atom_over_the_starting_top_Å": [-0.44, 3.04], "mean_distance_to_the_nearest_like_added_atom_Å": {"Cl": 3.54}, "the_surface's_atoms": [{"atoms": "2 Ga, bonded to 1 Cl of the added atoms", "rise_Å": 0.04, "Bader_charge_e": [0.7, 0.89], "change_of_Löwdin_charge_e": 0.06, "back_bonds_an_atom": {"before": 3.5, "kept": 3.0, "broken": 0.5}, "kept_back_bonds": {"to": "As", "length_Å": [2.438, 2.431], "ICOHP_eV": [-5.17, -5.15], "ICOBI": [0.862, 0.842]}}, {"atoms": "1 Ga, bonded to 2 Cl of the added atoms", "rise_Å": 0.39, "Bader_charge_e": [0.68, 1.08], "change_of_Löwdin_charge_e": 0.13, "back_bonds_an_atom": {"before": 3.0, "kept": 2.0, "broken": 1.0}, "kept_back_bonds": {"to": "As", "length_Å": [2.415, 2.418], "ICOHP_eV": [-5.4, -5.26], "ICOBI": [0.914, 0.854]}}, {"atoms": "1 lifted Ga, bonded to 2 Cl of the added atoms", "rise_Å": 1.74, "Bader_charge_e": [0.68, 1.12], "change_of_Löwdin_charge_e": 0.14, "back_bonds_an_atom": {"before": 3.0, "kept": 1.0, "broken": 2.0, "new": {"As": 1.0}}, "kept_back_bonds": {"to": "As", "length_Å": [2.417, 2.475], "ICOHP_eV": [-5.55, -4.92], "ICOBI": [0.987, 0.852]}}], "broken_back_bonds_in_the_cell": 4}, "levels_eV": {"about": "The edges are the highest filled and lowest empty levels on the mesh, from the vacuum over the top face. The whole slab's are often states of its untreated back, so the upper half's take only levels with a third or more of their weight above about the starting slab's middle, and can jump by 1 eV or more as a level crosses that share. They are a thin slab's, which may be surface states, and aren't the bulk's ionisation energy or electron affinity.", "edges": {"r²SCAN+rVV10": {"before": {"whole_slab": [-5.17, -4.08], "upper_half": [-5.17, -4.08]}, "after": {"whole_slab": [-6.04, -4.85], "upper_half": [-6.04, -4.85]}}, "HSE06": {"before": {"whole_slab": [-5.33, -3.91], "upper_half": [-5.33, -3.91]}, "after": {"whole_slab": [-6.24, -4.71], "upper_half": [-6.24, -4.45]}}}, "rise_of_the_vacuum_level_over_the_held_atoms'_potential": {"r²SCAN+rVV10": 0.85, "RPBE": 0.86, "rev-vdW-DF2": 0.84, "HSE06": 0.9}}, "other_structures": {"others_that_r²SCAN+rVV10_relaxed_to_within_0.01_to_0.2_eV_a_cell": 0, "some_with_other_sites_or_bonds (which needn't be the next lowest)": [{"r²SCAN+rVV10_energy_above_this_one_eV_a_cell": 0.84, "added_atoms": "2 Cl bonded to 1 Ga; 2 Cl bonded to 2 Ga. Broken bonds of the surface's own: 2. New ones: 2."}, {"r²SCAN+rVV10_energy_above_this_one_eV_a_cell": 1.79, "added_atoms": "3 Cl bonded to 1 Ga; 1 Cl bonded to 1 As. Broken bonds of the surface's own: 0."}]}, "structure": {"about": "Relaxed in r²SCAN+rVV10, in Cartesian Å, and without its 36 deepest atoms.", "cell": [[11.98, 0.0, 0.0], [0.0, 11.295, 0.0], [0.0, 0.0, 28.0]], "added": ["Cl 0.96 3.00 13.50", "Cl 8.40 4.67 11.93", "Cl 3.85 4.32 11.89", "Cl 9.66 7.33 10.02"], "others": ["Ga 1.67 3.54 11.53", "As 9.99 1.62 10.52", "As 5.94 7.29 10.51", "As 6.04 1.64 10.49", "As 0.27 5.27 10.45", "As 1.95 7.07 10.45", "As 2.01 1.45 10.21", "Ga 7.74 5.75 10.18", "Ga 4.02 5.87 10.09", "Ga 8.01 0.43 9.80", "Ga 4.16 0.35 9.78", "Ga 11.86 0.36 9.77", "Ga 1.94 8.30 8.35", "Ga 5.95 8.37 8.35", "Ga 10.02 2.83 8.34", "Ga 6.02 2.82 8.29", "As 3.94 9.80 8.25", "As 8.02 4.26 8.25", "As 0.10 4.20 8.24", "As 4.03 4.25 8.23", "As 11.97 9.81 8.23", "As 7.88 9.91 8.21", "Ga 2.07 2.79 8.12", "Ga 9.88 8.58 8.09"]}, "run_times": ["r²SCAN+rVV10 relaxation of the starting surface in our DFT code, with other functionals' single points (60 atoms): 781 s on 16 vCPUs (AMD EPYC).", "r²SCAN+rVV10 relaxations of a gas in our DFT code, with other functionals' single points, 8 runs (1 to 4 atoms): 29 to 657 s each on 8 vCPUs (AMD EPYC).", "relaxations with the treatment undone, on the learned potential PET-MAD-S (1.6): 41 s on 16 vCPUs (AMD EPYC 9755).", "r²SCAN+rVV10 relaxations of the surfaces that products leave behind, in our DFT code, with other functionals' single points (59 atoms): 2,454 s on 16 vCPUs (AMD EPYC).", "HSE06 single points in our DFT code, from r²SCAN+rVV10's states (60 atoms): 89 s on one H200.", "basin hopping on the learned potentials PET-MAD-XS and PET-MAD-S (1.6), 3 runs (64 atoms): 464 to 837 s each on 16 vCPUs (AMD EPYC).", "random changes to structures, with no calculation: 4 s on 4 vCPUs (AMD EPYC).", "relaxations with a learned potential, and not DFT, 5 runs (64 atoms): 1 to 21 s each on one shared H100.", "r²SCAN+rVV10 relaxations of a coverage's candidates in our DFT code, with other functionals' single points, 2 runs (64 atoms): 1,066 to 4,378 s each on 16 vCPUs (AMD EPYC).", "r²SCAN+rVV10 relaxations of the surfaces that products leave behind, in our DFT code, with other functionals' single points (60 atoms): 8,253 s on 32 vCPUs (AMD EPYC 9755).", "HSE06 single points in our DFT code, from r²SCAN+rVV10's states (64 atoms): 157 s on one H100."]}